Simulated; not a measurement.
{"formula": "CdTe", "space_group": "F-43m", "property": "a dopant's or impurity's charge states, levels and formation energy", "of": {"defect": "La on Cd's site"}, "series": ["Guests on Cd's site in CdTe (F-43m)", "La on Cd's site in different crystals"], "results": {"r²SCAN+rVV10": {"method": {"name": "r²SCAN+rVV10 supercell at one k-point, searched from several starting structures in PBEsol, corrected for its size, and set against HSE06's band edges, with the energies of the states that are stable or nearly so from a larger supercell of 128 atoms at four k-points", "program": "VASP 6.6.1 for the supercells and the alignment of the band edges, and our DFT code for the host's permittivities, gap in HSE06 and competing phases, with our own scripts for the search, the relaxations and the size correction", "known_error": "As it's run here, 16 levels of single donors were 0.12 eV from measured ones on average, or 39% of their mean depth. It gave no value for 4 more, which may be the harder ones. The tests of the method as it's run here weren't blind: the calculation, and our rules for which values count, were refined after results on those cases had been seen, though nothing was fitted to them. With earlier builds and no larger supercell, a blind test missed our pass mark on 20 donors, whose depths were 0.15 eV from measured ones on average (75% of the mean depth). Formation energies were checked only for 8 interstitial 3d metals in Si, and were 0.43 eV (16%) from measured ones on average, and mostly too low.", "formation_energies": "They are VASP's, all lowered by 0.01 eV, which is our DFT code's difference from it on single points at a charge of +1, each with its own elements. That is because VASP's PAW files here are lighter."}, "values": {"host_band_gap_in_HSE06_eV": 1.57, "stable_charges": [1, 0], "transition_levels": [{"charges": "+1/0", "rests_on": "a hydrogen-like model with r²SCAN's band mass", "above_valence_band_eV": 1.56, "below_conduction_band_eV": 0.01, "kind": "shallow donor"}], "formation_energy_with_fermi_level_at_valence_band_top_eV": {"+1": 0.42, "0": 1.98}, "formation_energy_with_fermi_level_in_mid_gap_eV": 1.2, "growth_for_these_energies": {"favours_the_defect": "most", "chemical_potentials_from_elements_at_0_K_eV": {"La": -3.14, "Cd": 0.0}, "in_equilibrium_with": ["elemental Cd", "solid La₂Te₃ (structure by analogy)"]}}, "bader_charges": {"method": "Bader's partition of r²SCAN+rVV10's density in our DFT code, on VASP's structures and spins, in units of e. They are usually much smaller than formal charges.", "by_the_cell's_charge": {"+1": {"guest": 1.73, "atom_that_it_replaces": 0.61, "nearest_neighbours": [{"element": "Te", "count": 4, "mean_charge": -0.8, "in_the_perfect_crystal": -0.61}]}}}, "second_code": {"method": "Our DFT code repeated the stable states in r²SCAN+rVV10 as single points on VASP's structures and spins, with its own PAW files and its own energies of the elements. It then searched each for a lower electronic state, with the spin free and the atoms held. The structures, the band edges, any change in a larger supercell and any hydrogen-like estimate are taken from the first calculation, so those aren't checked.", "formation_energy_from_the_elements_in_mid_gap": {"VASP_eV": -1.92, "dft_eV": -1.94, "difference_as_percent": -0.6}, "search_by_charge": {"+1": "It found no state more than 0.05 eV lower."}}}, "HSE06": {"method": {"name": "HSE06 supercell at one k-point, with the atoms relaxed from where r²SCAN+rVV10 left them after a search in PBEsol, and corrected for its size, with r²SCAN+rVV10's changes of energy in a larger supercell of 128 atoms at four k-points", "program": "Our DFT code, after the semilocal runs in VASP 6.6.1, with our own scripts for the search, the relaxations and the size correction", "known_error": "As it's run here, 19 levels of single donors were 0.10 eV from measured ones on average, or 32% of their mean depth. It gave no value for 1 more, which may be the harder ones. The tests of the method as it's run here weren't blind: the calculation, and our rules for which values count, were refined after results on those cases had been seen, though nothing was fitted to them. With an earlier build of VASP, no larger supercell and the atoms held, a blind test missed our pass mark on 20 donors, whose depths were 0.13 eV from measured ones on average (59% of the mean depth)."}, "values": {"host_band_gap_eV": 1.57, "stable_charges": [1, 0], "transition_levels": [{"charges": "+1/0", "rests_on": "a hydrogen-like model with r²SCAN's band mass", "above_valence_band_eV": 1.56, "below_conduction_band_eV": 0.01, "kind": "shallow donor"}]}}, "DD-RSH-CAM": {"method": {"name": "DD-RSH-CAM supercell at one k-point, with the atoms relaxed from where r²SCAN+rVV10 left them after a search in PBEsol, and corrected for its size, with r²SCAN+rVV10's changes of energy in a larger supercell of 128 atoms at four k-points", "program": "Our DFT code, after the semilocal runs in VASP 6.6.1, with our own scripts for the search, the relaxations and the size correction", "known_error": "As it's run here, 20 levels of single donors were 0.15 eV from measured ones on average, or 50% of their mean depth, and mostly too deep. The tests of the method as it's run here weren't blind: the calculation, and our rules for which values count, were refined after results on those cases had been seen, though nothing was fitted to them. With an earlier build of VASP, no larger supercell and the atoms held, a blind test missed our pass mark on 17 donors, whose depths were 0.19 eV from measured ones on average (79% of the mean depth)."}, "values": {"host_band_gap_eV": 1.96, "stable_charges": [1, 0], "transition_levels": [{"charges": "+1/0", "rests_on": "a hydrogen-like model with r²SCAN's band mass", "above_valence_band_eV": 1.95, "below_conduction_band_eV": 0.01, "kind": "shallow donor"}]}}}, "agreement": "The functionals r²SCAN+rVV10, HSE06 and DD-RSH-CAM agree that this defect can turn positive (a donor level), and that it is stable at a charge of +1 and 0. A level counts here however deep it is, and needn't dope the crystal. The one level that can be compared is (+1/0): r²SCAN+rVV10, HSE06 and DD-RSH-CAM make it shallow by the same hydrogen-like model, and differ by under 1% of the gap. These results aren't independent: the hybrids start from r²SCAN+rVV10's structures and spins, or from each other's, and try no other charge, and r²SCAN+rVV10 takes HSE06's band edges.", "formation_energy_from_the_elements_in_mid_gap": {"about": "The guest comes from its element at 0 K, and any atom that it replaces returns to its own, so no compound limits their chemical potentials. The Fermi level is in the middle of HSE06's gap, and each method has its own lowest charge there. The elements have r²SCAN's structures and magnetic orders in each method, but for weak moments and moves worth under 0.05 eV, and any change that r²SCAN found in a larger supercell is added in each. Unless it's noted otherwise, the r²SCAN and rev-vdW-DF2 values are VASP's, shifted by our DFT code's difference from it on single points in r²SCAN. The HSE06 value comes from the same code and supercells as its levels, with no dispersion forces. The rev-vdW-DF2 value comes from single points in VASP on r²SCAN's structures and spins, at each charge within 0.5 eV of the lowest in r²SCAN. HSE06's and rev-vdW-DF2's formation energies haven't been checked against measurements. HSE06's value rests on elemental La, and a hybrid is poorly suited to a metal with partly filled d bands.", "r²SCAN+rVV10": {"program": "VASP, shifted towards our DFT code", "charge": 1, "energy_eV": -1.94}, "HSE06": {"program": "our DFT code", "charge": 1, "energy_eV": -1.84, "by_charge_with_fermi_level_at_valence_band_top_eV": {"+1": -2.63}}, "rev-vdW-DF2": {"program": "VASP, shifted towards our DFT code", "charge": 1, "energy_eV": -1.55}, "agreement": {"on_the_sign": "they agree", "spread_eV": 0.39, "spread_as_percent_of_the_mean_size": 22}}, "explaining_quantities": {"about": "These are for the first supercell, and the charges that came out stable, except those whose energy is only an estimate. Each functional relaxes from the last one's structure, and stops once it's predicted to gain under 8 meV more (16 in r²SCAN, after its first step), so distances may be a few hundredths of an Å off its own minimum, or still the last one's. One k-point can split bonds that should be equal, by as much as 6% for a soft centre in a narrow gap, and so a splitting of that size doesn't show a real distortion. A guest's move off its site may be false too. Orbitals are Kohn–Sham ones at the supercell's one k-point, which misses the band edges, and count from that functional's own valence-band top with no correction for the cell's charge, so they aren't transition levels. The nearest atoms needn't all be bonded.", "host_band_edges_on_r²SCAN+rVV10's_structure_with_the_mean_potentials_aligned": {"r²SCAN+rVV10": {"valence_band_top_eV": 0.0, "conduction_band_bottom_eV": 1.17}, "HSE06": {"valence_band_top_eV": -0.25, "conduction_band_bottom_eV": 1.32}}, "host_static_permittivity_in_r²SCAN_principal_values": [10.4, 10.4, 10.4], "r²SCAN+rVV10": {"moments_and_shares": "within VASP's atomic spheres", "nearest_atoms_of_the_replaced_atom_Å": {"Te": [2.81, 2.82, 2.83, 2.83]}, "by_charge": {"+1": {"no_atom_moved_in_this_functional": true, "nearest_atoms_Å": {"Te": [3.05, 3.05, 3.07, 3.08]}, "guest_off_its_site_Å": 0.18, "largest_move_of_a_host_atom_Å": 0.32, "the_cell's_moment_μB": 0, "highest_filled_orbital": {"eV": -0.15, "percent_on_the_guest": 1}, "lowest_empty_orbital": {"eV": 2.05, "percent_on_the_guest": 18}}}}, "HSE06": {"moments_and_shares": "Hirshfeld's and Voronoi's, in our DFT code", "nearest_atoms_of_the_replaced_atom_Å": {"Te": [2.81, 2.82, 2.83, 2.83]}, "by_charge": {"+1": {"no_atom_moved_in_this_functional": true, "nearest_atoms_Å": {"Te": [3.05, 3.05, 3.07, 3.08]}, "guest_off_its_site_Å": 0.18, "largest_move_of_a_host_atom_Å": 0.32, "the_cell's_moment_μB": 0, "highest_filled_orbital": {"eV": -0.18, "percent_on_the_guest": 1}, "lowest_empty_orbital": {"eV": 2.53, "percent_on_the_guest": 3}}}}, "DD-RSH-CAM": {"moments_and_shares": "Hirshfeld's and Voronoi's, in our DFT code", "nearest_atoms_of_the_replaced_atom_Å": {"Te": [2.81, 2.82, 2.83, 2.83]}, "by_charge": {"+1": {"nearest_atoms_Å": {"Te": [3.04, 3.04, 3.04, 3.04]}, "guest_off_its_site_Å": 0.17, "largest_move_of_a_host_atom_Å": 0.31, "the_cell's_moment_μB": 0, "highest_filled_orbital": {"eV": -0.19, "percent_on_the_guest": 1}, "lowest_empty_orbital": {"eV": 2.92, "percent_on_the_guest": 5}}}}}, "structure": {"host": {"relaxed_in": "r²SCAN+rVV10", "relaxed_by": "our DFT code", "cell": {"a": 6.517}, "sites": [["Cd", "4a", 0, 0, 0], ["Te", "4c", 0.25, 0.25, 0.25]], "starting_structure": "a measured one from the Crystallography Open Database"}, "defect_in_r²SCAN+rVV10": {"supercell_vectors_Å": [[9.775, 0.0, -9.775], [0.0, 9.775, -9.775], [9.775, 9.775, 0.0]], "the_16_nearest_atoms_from_the_guest_by_charge_Å": {"+1": [["Te", -1.79, -1.63, 1.85], ["Te", 1.85, -1.64, -1.79], ["Te", -1.7, 1.92, -1.69], ["Te", 1.72, 1.89, 1.72], ["Cd", -3.31, -3.15, -0.01], ["Cd", 0.0, -3.16, -3.31], ["Cd", 0.06, -3.15, 3.37], ["Cd", 3.36, -3.15, 0.07], ["Cd", -3.28, 0.16, -3.27], ["Cd", 3.32, 0.16, 3.32], ["Cd", 3.36, 0.24, -3.3], ["Cd", -3.31, 0.24, 3.36], ["Cd", 0.07, 3.49, -3.28], ["Cd", -3.28, 3.49, 0.07], ["Cd", -0.02, 3.48, 3.32], ["Cd", 3.32, 3.48, -0.01]]}}}, "notes": {"on all the methods": ["Charges from +1 to −1 were calculated, in a supercell of 54 atoms whose images lie 13.8 Å apart. There, at one mean-value k-point, away from Γ, VASP relaxed 16 defect structures with PBEsol, and then, with r²SCAN+rVV10, the best at each charge that the defect held. A relaxation stops, often at its first step in the second functional, once it is predicted to gain under 4 meV more in the first or 8 meV in the second (16 after its first step), and that gain is counted. One that runs out of steps may have up to 50 meV left. The size correction (after Kumagai and Oba) uses a static permittivity of 10.4. Of the structures in PBEsol, 4 began from random distortions, at a charge of +1. Where PBEsol left other forms near the best there, the lowest few were relaxed in r²SCAN+rVV10 too. Last, one in PBEsol began from the best structure of a nearby charge. That stage found no clearly lower state that is counted. Since the first supercell's size can decide between close structures, one more of them, at a charge of +1, was relaxed in r²SCAN+rVV10 in a larger one too. No clearly lower state came of that.", "Only the nearest neighbours are listed, so longer bonds may be left out.", "Every value leaves out spin–orbit coupling, which in r²SCAN+rVV10 narrows the host's gap by 0.26 eV (22%).", "The host was relaxed with its symmetry kept. On a coarser k-mesh that both codes took, VASP's gap with the supercell's PAW files differs from our DFT code's in HSE06 by −0.092 eV (−5.8%), and in DD-RSH-CAM by −0.060 eV (−3.1%). The conduction-band bottom is set by our DFT code's gap, so depths below it from VASP's cells would change by as much against VASP's own.", "DD-RSH-CAM's share of exact exchange comes from the electronic permittivity in r²SCAN, and wasn't made self-consistent. Fitted to the screening in the random-phase approximation on r²SCAN's bands, its inverse range is 1.14 Å⁻¹.", "The search can still miss a lower structure. In 91 settled defects of a random sample, twelve further random starting structures at each charge that they held lowered the least energy at some Fermi level by over 0.1 eV in 11, in r²SCAN's first supercell. The median of those falls was 0.4 eV (17% of the gap), and the largest 1.9 eV. Counting unstable charges too, 27 of 424 states fell by over 0.1 eV. This record's values include no such further random structures.", "To scale any error here, 0.1 eV is 6.3% of this crystal's gap in HSE06. The tests and other runs of ours that the methods' notes cite mostly used earlier builds of the programs."], "on r²SCAN+rVV10": ["Aligned by the mean electrostatic potential, HSE06's valence-band top lies 0.25 eV below r²SCAN+rVV10's, and its conduction-band bottom 0.15 eV above r²SCAN+rVV10's, whose gap is 1.17 eV with the supercell's settings. Unless it is said below, a deep level stays put while those edges move, so its depth changes by that edge's shift.", "With r²SCAN+rVV10, VASP also relaxed the states that are stable or nearly so in a larger supercell, of 128 atoms whose images lie 18.4 Å apart, and corrected them likewise. That changed their energies by 0.00 eV at +1. In that cell they and the perfect crystal were last relaxed with four k-points in place of one, which by itself changed their energies by up to 0.01 eV. The results include those changes, while the structures are the first cell's. Any other charge takes the change of the nearest one that was repeated. Counting from the valence-band top, the first cell alone gave (+1/0) shallow, about 0.013 eV from the conduction-band bottom by a hydrogen-like model.", "The level (+1/0) is shallow: no deeper state of its electron was found by a search that began in PBEsol, and a hydrogen-like model with a calculated band mass of 0.11 free-electron masses binds it by roughly 0.013 eV.", "At a charge of +1, it has 4 Te at 3.05 to 3.08 Å, where Cd had 4 Te at 2.82 Å.", "Where La has a partly filled d or f shell, its levels are less sure, since r²SCAN misplaces such a shell. At a charge of −1 the extra electrons spread widely from each of the search's usual starting structures that settled in PBEsol, whose conduction band lies too low. So four distorted starting structures were relaxed again at a k-point where that band lies 0.73 eV higher. The lowest structure that kept those electrons localised was relaxed in r²SCAN+rVV10 at the usual k-point, and kept them there too.", "With the Fermi level at the valence-band top, the formation energy is 5.06 eV at a charge of −1. By these runs that charge is never stable, and in a larger cell the defect may not keep it.", "The chemical potentials rest on energies at 0 K in r²SCAN+rVV10, by our DFT code, of the elements, the host and any competing phases, each relaxed within its symmetry and searched for lower magnetic states in small cells. Those phases were picked from lists of known and predicted crystals by earlier calculations and learned potentials' estimates, so one may have been missed. Unmeasured cells that seem to be only the host with a little of the guest weren't counted.", "The potentials depend on a compound of which our lists have no measured structure. If it isn't really so stable, the defect would usually cost less."], "on HSE06": ["Our DFT code then relaxed the perfect cell and three of the defect's structures in HSE06, on the same lattice but without dispersion forces. The perfect cell's atoms hardly moved. The valence-band top is the perfect cell's highest level, moved by HSE06's step from its k-point to the true top, and the gap of 1.6 eV is HSE06's by our DFT code.", "At each structure's end our DFT code searched for a lower electronic state, with the net spin free. The atoms were held in that search, so it can miss a state that is lower only once they have moved. For the states that count it found none more than 0.03 eV lower.", "With r²SCAN+rVV10, VASP also relaxed the states that are stable or nearly so in a larger supercell, of 128 atoms whose images lie 18.4 Å apart, and corrected them likewise. That changed their energies by 0.00 eV at +1. In that cell they and the perfect crystal were last relaxed with four k-points in place of one, which by itself changed their energies by up to 0.01 eV. HSE06 wasn't run in that cell, and its energies at those charges are given the same changes. Any other charge takes the change of the nearest one that was repeated.", "As the Fermi level rises through the gap, the defect's charge goes from +1 to 0. (+1/0) is shallow: no deeper state of its electron was found, and a hydrogen-like model with a calculated band mass of 0.11 free-electron masses binds it by roughly 0.013 eV. No negative state was found to be stable in the gap.", "Counting from the valence-band top, the study from r²SCAN+rVV10's energies, in the same gap, has (+1/0) shallow, about 0.013 eV from the conduction-band bottom by a hydrogen-like model.", "At a charge of +1, it has 4 Te at 3.05 to 3.08 Å, where Cd had 4 Te at 2.82 Å.", "The defect's own relaxation in HSE06 gained 0.00 eV at +1, 0.00 eV at 0 and 0.03 eV at −1.", "Where La has a partly filled d or f shell, its levels are less sure, since its starting structures and spins come from semilocal functionals, and a hybrid too can misplace such a shell. At a charge of −1 the extra electrons spread widely from each of the search's usual starting structures that settled in PBEsol, whose conduction band lies too low. So four distorted starting structures were relaxed again at a k-point where that band lies 0.73 eV higher. The lowest structure that kept those electrons localised was relaxed in r²SCAN+rVV10 at the usual k-point, and kept them there too.", "A shallow level's depth isn't the hybrid's own, since the model takes the mass and permittivity that the study in r²SCAN used."], "on DD-RSH-CAM": ["Our DFT code then relaxed the perfect cell and three of the defect's structures in DD-RSH-CAM, on the same lattice but without dispersion forces. The perfect cell's atoms hardly moved. The valence-band top is the perfect cell's highest level, moved by DD-RSH-CAM's step from its k-point to the true top, and the gap of 2.0 eV is DD-RSH-CAM's by our DFT code. DD-RSH-CAM's share of exact exchange falls from 100% at short range to 13% at long range, which is the inverse of the crystal's electronic permittivity, and is half way between at 0.4 Å.", "At each structure's end our DFT code searched for a lower electronic state, with the net spin free. The atoms were held in that search, so it can miss a state that is lower only once they have moved. For the states that count it found none more than 0.03 eV lower.", "With r²SCAN+rVV10, VASP also relaxed the states that are stable or nearly so in a larger supercell, of 128 atoms whose images lie 18.4 Å apart, and corrected them likewise. That changed their energies by 0.00 eV at +1. In that cell they and the perfect crystal were last relaxed with four k-points in place of one, which by itself changed their energies by up to 0.01 eV. DD-RSH-CAM wasn't run in that cell, and its energies at those charges are given the same changes. Any other charge takes the change of the nearest one that was repeated.", "As the Fermi level rises through the gap, the defect's charge goes from +1 to 0. (+1/0) is shallow: no deeper state of its electron was found, and a hydrogen-like model with a calculated band mass of 0.11 free-electron masses binds it by roughly 0.013 eV. No negative state was found to be stable in the gap.", "Counting from the valence-band top, the study from r²SCAN+rVV10's energies, in HSE06's gap of 1.6 eV, has (+1/0) shallow, about 0.013 eV from the conduction-band bottom by a hydrogen-like model.", "At a charge of +1, it has 4 Te at 3.04 Å, where Cd had 4 Te at 2.82 Å.", "The defect's own relaxation in DD-RSH-CAM gained 0.00 eV at +1, 0.11 eV at 0 and 0.03 eV at −1.", "Where La has a partly filled d or f shell, its levels are less sure, since its starting structures and spins come from semilocal functionals, and a hybrid too can misplace such a shell. At a charge of −1 the extra electrons spread widely from each of the search's usual starting structures that settled in PBEsol, whose conduction band lies too low. So four distorted starting structures were relaxed again at a k-point where that band lies 0.73 eV higher. The lowest structure that kept those electrons localised was relaxed in r²SCAN+rVV10 at the usual k-point, and kept them there too.", "A shallow level's depth isn't the hybrid's own, since the model takes the mass and permittivity that the study in r²SCAN used."]}, "run_times": ["HSE06 single point, with a search for lower states, in our DFT code (54 atoms): 442 s on 8 vCPUs (AMD EPYC).", "HSE06 relaxation, with a search for lower states, in our DFT code, 4 runs (54 atoms): 151 to 1,537 s each on 8 vCPUs (AMD EPYC, Intel Xeon).", "HSE06 band edges of the host in our DFT code (2 atoms): 4 s on 16 vCPUs (AMD EPYC).", "DD-RSH-CAM single point, with a search for lower states, in our DFT code (54 atoms): 529 s on 8 vCPUs (AMD EPYC).", "DD-RSH-CAM relaxation, with a search for lower states, in our DFT code, 5 runs (54 atoms): 184 to 2,467 s each on 8 vCPUs (AMD EPYC, Intel Xeon).", "DD-RSH-CAM band edges of the host in our DFT code (2 atoms): 7 s on 16 vCPUs (AMD EPYC).", "HSE06 single point of a reference in our DFT code, 2 runs (2 to 4 atoms): 17 to 62 s each on 8 vCPUs (AMD EPYC).", "r²SCAN+rVV10 single point, with a search for lower states, in our DFT code, 2 runs (54 atoms): 55 to 81 s each on 8 vCPUs (AMD EPYC).", "r²SCAN+rVV10 single point of a reference in our DFT code, 2 runs (2 to 4 atoms): 4 to 5 s each on 8 vCPUs (AMD EPYC)."]}